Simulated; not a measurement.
{"formula": "CoPd4Al5", "space_group": "P4/mmm", "property": "relaxed structure and formation energy", "method": {"name": "r²SCAN", "program": "dft", "known_error": "On magnetic metals in our tests, it missed measured formation enthalpies by 0.08 eV per atom and volumes by 2% on average. Its competing phases and elements may have used any of our builds. Put on one zero, their energies agreed within 0.13 meV per atom in nine of ten, but about one magnetic run in fifty ended in another state."}, "notes": ["A learned potential took the relaxation's first steps, and DFT finished it. No distortion of lower symmetry was looked for, except any that an order of spins or orbitals brings, so the crystal may be unstable against one.", "The hull is built from a list of measured and predicted phases of these elements, in the same method. Most of those were relaxed by a learned potential and then loosely by DFT, which in a few left the potential's cell as it was.", "In our tests the cohesive energies of 22 transition metals missed by 0.4 eV per atom on average, and a compound carries its elements' errors in proportion.", "The states at the Fermi level are averaged over about 0.1 eV.", "A label such as Pd1 counts that element's sites, in the structure's order.", "The formation energy is relative to ferromagnetic fcc Co (lower in r²SCAN than its usual form), fcc Pd (ferromagnetic in r²SCAN, unlike the real metal; the moments lower that metal by about 10 meV per Pd atom) and fcc Al.", "Our list of phases has no other structure of this formula, so none was compared.", "r²SCAN puts the magnetic metals Cr, Fe and Co too low in energy beside many of their compounds, so one that has been made can seem unstable, most of all where that element is among its competing phases. In our tests, the formation energies of CoSb, Co₂P, Zr₂Co, HfCo₂, FeGe, FeSi and Cr₃Si lay about 0.1 to 0.2 eV per atom above measured ones, but those of Pt's alloys with Cr or Fe (CrPt₃, FePt, FePt₃ and Fe₃Pt) lay about as far below.", "r²SCAN can give a metal moments that are too large, or that the real one lacks, and can choose the wrong order."], "structure": {"cell": {"a": 3, "c": 15.202}, "sites": [["Co", "1a", 0, 0, 0], ["Pd", "2g", 0, 0, 0.1925], ["Pd", "2g", 0, 0, 0.3956], ["Al", "1d", 0.5, 0.5, 0.5], ["Al", "2h", 0.5, 0.5, 0.0879], ["Al", "2h", 0.5, 0.5, 0.2946]], "relaxed_in": "r²SCAN", "before_relaxation": {"source": "a calculated one from the Alexandria database", "space_group": "P4/mmm", "cell": {"a": 3.028, "c": 15.252}, "sites": [["Co", "1a", 0, 0, 0], ["Pd", "2g", 0, 0, 0.1924], ["Pd", "2g", 0, 0, 0.396], ["Al", "1d", 0.5, 0.5, 0.5], ["Al", "2h", 0.5, 0.5, 0.0882], ["Al", "2h", 0.5, 0.5, 0.2951]]}}, "values": {"formation_energy_eV_per_atom": -0.811, "energy_above_hull_meV_per_atom": 38, "cohesive_energy_eV_per_atom": 4.72, "band_gap_eV": 0.0, "states_at_fermi_level_per_eV_per_atom": 0.3, "unenhanced_sommerfeld_coefficient_mJ_per_K2_per_mol_of_atoms": 0.7, "density_g_per_cm3": 7.52, "volume_Å3_per_atom": 13.68, "magnetic_order": "ferromagnetic", "kind_of_order_is_decided_in_this_method": true, "net_moment_μB_per_formula_unit": 0.91, "dimensions_of_bonding": 3, "is_polar": false, "nearest_neighbours_Å": {"Co–Al": 2.51, "Pd–Al": 2.62}, "neighbours": {"Co": "8 Al at 2.51 Å and 2 Pd at 2.93 Å", "Pd1": "8 Al (4 at 2.63 and 4 at 2.65 Å), 1 Co at 2.93 Å and 5 Pd (4 at 3.00 and 1 at 3.09 Å)", "Pd2": "8 Al (4 at 2.62 and 4 at 2.65 Å) and 6 Pd (4 at 3.00, 1 at 3.09 and 1 at 3.17 Å)", "Al1": "8 Pd at 2.65 Å and 4 Al at 3.00 Å", "Al2": "4 Co at 2.51 Å, 4 Pd at 2.65 Å and 5 Al (1 at 2.67 and 4 at 3.00 Å)", "Al3": "8 Pd (4 at 2.62 and 4 at 2.63 Å) and 4 Al at 3.00 Å"}, "shortest_distances_of_other_pairs_Å": {"Co–Co": 3.0}, "lowest_mixture_of_other_formulas": [{"formula": "PdAl", "space_group": "P2_13", "share_of_atoms": 0.8, "formation_energy_eV_per_atom": -0.926, "structure_is_from": "the Materials Project"}, {"formula": "CoAl", "space_group": "Pm-3m", "share_of_atoms": 0.2, "formation_energy_eV_per_atom": -0.537, "structure_is_from": "the Materials Project"}], "energy_above_that_mixture_meV_per_atom": 38}, "run_times": {"relaxation_and_ground_state": ["The learned potential PET-OMat, first guess at the structure, which DFT may not use (10 atoms): 8 s on 4 vCPUs (Intel Xeon).", "r²SCAN single point, 4 runs (10 atoms): from 9 s (64 k-points, spin-polarised) to 13 s (432 k-points, spin-polarised, light settings) on 4 vCPUs (Intel Xeon), summing to 44 s.", "r²SCAN single point, 9 runs (spin-polarised): from 11 s (20 atoms, 144 k-points, light settings) to 43 s (40 atoms, 108 k-points, light settings) on 16 vCPUs, summing to 2.9 min.", "r²SCAN relaxation (10 atoms, 324 k-points, spin-polarised, 5 steps): 11 s on 16 vCPUs (AMD EPYC).", "r²SCAN single point with band energies (10 atoms, 676 k-points, bands at 169 k-points, spin-polarised): 17 s on 16 vCPUs (AMD EPYC).", "Together these used 58 vCPU-minutes."]}}